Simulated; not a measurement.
{"formula": "Bi2FeF8", "space_group": "C2/m", "property": "lattice thermal conductivity", "of": {"temperature_K": 300}, "method": {"name": "harmonic phonons by finite displacements in r²SCAN+U", "program": "Our DFT code for the forces and phonopy 4.13 for the interpolation, with our own scripts for the force constants and sums", "known_error": "In our tests of r²SCAN, 11 of 136 crystals with a measured structure had an imaginary mode, and in 7 crystals whose lowest mode was at 20i to 73i cm⁻¹, VASP's lay within 9 cm⁻¹ of it."}, "notes": ["Wavevectors q are in the reciprocal axes of the conventional cell.", "The vibrations are calculated without spin–orbit coupling, which can shift them with such heavy atoms.", "The remaining notes are on the crystal's structure and ground state.", "In our tests on five chlorides and bromides, the gap in r²SCAN with a U was up to 1.5 eV too narrow. We have tested no fluoride, whose gap may be several eV too narrow.", "With spin–orbit coupling a gap in r²SCAN+U is usually too narrow, so it needn't be nearer the real one than the gap without.", "r²SCAN+U can choose the wrong magnetic order, or give one to a crystal that really has none."], "caution": "Some of these results are doubtful; see the notes after them.", "values": {"conductivity_W_per_m_K": null}, "structure": {"cell": {"a": 9.916, "b": 7.324, "c": 4.689, "beta": 109.29}, "sites": [["Bi", "4i", 0.3233, 0, 0.6447], ["Fe", "2a", 0, 0, 0], ["F", "4i", 0.1291, 0, 0.7529], ["F", "4i", 0.411, 0, 0.1625], ["F", "8j", 0.1485, 0.1898, 0.2637]], "relaxed_in": "r²SCAN+U (U = 2.5 eV on Fe)", "starting_structure": "a guess, made by putting other elements into another crystal's structure, and relaxing or resizing it with learned potentials"}, "ground_state": {"method": "r²SCAN+U", "program": "our DFT code", "energy_above_hull_meV_per_atom": 24, "magnetic_order": "antiferromagnetic"}, "notes_on_the_results": {"notes": ["No conductivity was calculated, since the Boltzmann equation needs every phonon to be real.", "There are imaginary modes at 2 of the 6 wavevectors that were calculated. The lowest calculated mode is 40i cm⁻¹ at q = (0, 0, 1/2). It has 98% of its kinetic energy on F. F moves furthest. So the crystal would distort at 0 K, unless zero-point motion prevents it. Heat can make such a structure stable, which harmonic phonons can't show."]}, "run_times": {"this_property": ["Our DFT code, r²SCAN+U single point, 92 runs (spin-polarised): from 12 s (22 atoms, 48 k-points) to 56 s (44 atoms, 24 k-points) on 16 vCPUs (AMD EPYC), summing to 56 min.", "Our DFT code, PBEsol+U single point, 4 runs (22 atoms, spin-polarised): from 8 s (18 k-points, light settings) to 18 s (30 k-points) on 4 vCPUs (AMD EPYC), summing to 50 s.", "Our DFT code, PBEsol+U single point (22 atoms, 128 k-points, spin-polarised): 20 s on 16 vCPUs (AMD EPYC).", "Our DFT code, PBEsol+U search for the lowest filling of the orbitals, 2 runs (22 atoms, 9 k-points, spin-polarised, light settings): 7 to 24 s each on 4 vCPUs (AMD EPYC).", "Our DFT code, PBEsol+U relaxation (22 atoms, 30 k-points, spin-polarised, 7 steps): 15 s on 16 vCPUs (AMD EPYC).", "Our DFT code, PBEsol+U single point with band energies, 2 runs (22 atoms, 128 k-points, spin-polarised): 10 s (bands at 21 k-points) and 28 s (bands at 77 k-points) on 16 vCPUs (AMD EPYC).", "Our DFT code, PBEsol+U DFPT permittivity and Born charges with their ground state (22 atoms, 48 k-points, further k-points of its own for the field's response, spin-polarised): 2.4 min on 16 vCPUs (AMD EPYC).", "phonopy, phonon spectrum and thermal properties from given force constants (11 atoms): 3 s on 4 vCPUs (AMD EPYC).", "phonopy, phonon density of states from given force constants (11 atoms): 2 s on 4 vCPUs (AMD EPYC).", "Together these used 16 vCPU-hours."]}}